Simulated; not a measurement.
{"material": "amorphous Sb₁₆Te₇₀Se₁₄", "family": "selector and phase-change alloys", "design": {"base": "Te", "second": "Sb", "second_percent": 16, "third": "Se", "third_percent": 14, "fourth": null, "fourth_percent": 0}, "nominal_atomic_percent": {"Sb": 16.0, "Se": 14.0, "Te": 70.0}, "method": "A learned potential (a NEP) made 4 melts of about 100 atoms at 1400 K. The DFT code then cooled them on r²SCAN+rVV10's own forces, from 1200 to 300 K at 14 K/ps under 0.3 GPa, at Γ, with large-core PAW datasets, a cutoff of 300 eV, a smearing of 0.15 eV, steps of 10 fs and a loose convergence of the electrons. It then relaxed the atoms and the volume at 0 K, with its usual datasets. The load was chosen to bring six trial glasses near their measured densities when a learned potential cooled them. So fast a quench leaves more disorder than a real glass has, and the composition may really crystallise or unmix. The DFT code calculated the cells in r²SCAN+rVV10 at Γ, without spin. A cell counts as relaxed if no force is over 0.15 eV/Å. A learned potential proposes how the ions follow a strain or a field, and directions in which it slides are pinned. That can leave one cell's modulus a fifth too high. The moduli are Voigt's averages, an upper bound. Neighbours are counted within 0.4 Å of the sum of their covalent radii but not across four-membered rings, and their means are over the atoms. The mean bond length averages each kind of bond's median. The formation energy is from the elements' crystals, in the same build and at the same cutoff but on their own k-meshes, with no correction. The electrons' responses are plain r²SCAN's. ε∞ and the Born charges are by perturbation theory, on a shifted 2×2×2 mesh. The spectrum is the DFT code's, of independent electrons on a 2×2×2 mesh, with the empty bands raised by HSE06's shift. Tauc's line is fitted where α is 100,000 to 400,000 per cm. The index is at 1550 nm, from that spectrum alone. The index leaves out the defects' absorption, below the Tauc gap or under 0.25 eV in r²SCAN. From that cut up to the foot of the range of Tauc's fit, or to 0.2 eV above the cut if that is higher, ε₂ is capped by a curve of Tauc's form, (1 − cut/E)², which is scaled to meet the spectrum there, so that ε₂ falls to zero with no step. That shape is a choice. The index's standard error holds the cut and the cap still. A nearly gapless cell's index can be a fifth from the others'. The gap between a cell's HSE06 levels is left out where its gap at Γ in r²SCAN+rVV10 is under 0.25 eV, as such a cell may have a lower state with spin. In plain r²SCAN the mean gap of the cells whose HSE06 gaps are given is 0.72 eV at Γ, but 0.61 eV on the spectrum's mesh, so a gap at Γ can overstate a cell's band gap.", "check_against_measurements": "None of these values has been checked against measurements.", "density_g_per_cm3": {"mean": 5.622, "standard_error": 0.036, "cells": 4}, "youngs_modulus_gpa": null, "refractive_index": {"mean": 4.594, "standard_error": 0.128, "cells": 4}, "static_dielectric_constant": {"mean": 37.516, "standard_error": 7.803, "cells": 2}, "tauc_gap_ev": {"mean": 0.723, "standard_error": 0.038, "cells": 4}, "mean_coordination": {"mean": 2.41, "standard_error": 0.031, "cells": 4}, "mean_bond_length_angstrom": {"mean": 2.804, "standard_error": 0.007, "cells": 4}, "formation_energy_ev_per_atom": {"mean": 0.046, "standard_error": 0.004, "cells": 4}, "reuss_lower_bound_on_youngs_modulus_gpa": null, "neighbours": {"Sb": {"Sb": {"number": 0.062, "median_distance_angstrom": 2.887}, "Se": {"number": 1.078, "median_distance_angstrom": 2.63}, "Te": {"number": 2.078, "median_distance_angstrom": 2.881}}, "Se": {"Sb": {"number": 1.232, "median_distance_angstrom": 2.63}, "Te": {"number": 0.75, "median_distance_angstrom": 2.607}}, "Te": {"Sb": {"number": 0.475, "median_distance_angstrom": 2.881}, "Se": {"number": 0.15, "median_distance_angstrom": 2.607}, "Te": {"number": 1.686, "median_distance_angstrom": 2.846}}}, "spectrum": {"note": "Near and below the gap it includes the defect states that so fast a quench leaves. There one cell's transition can dominate, and so coarse a mesh can exaggerate it.", "photon_energy_ev": [0.2, 0.7, 1.2, 1.7, 2.2, 2.7, 3.2, 3.7], "epsilon_2": [0.0, 2.848, 8.373, 16.698, 20.767, 19.549, 16.331, 12.906]}, "each_cells_hse06_gap_between_levels_at_gamma_ev": [1.057, null, null, 0.953], "hse06_shift_of_the_spectrum_ev": 0.302, "each_cells_refractive_index": [4.209, 4.796, 4.616, 4.732], "notes_on_the_results": {"why_null": "Values of youngs_modulus_gpa and reuss_lower_bound_on_youngs_modulus_gpa that aren't known to be sound are left out.", "remarks": ["Cell 2 gave no response to a field. Its gap in r²SCAN is under 0.25 eV, at Γ or on a 2×2×2 mesh, which is too narrow for a response to a field.", "Cell 3 gave no response to a field. Its gap in r²SCAN is under 0.25 eV, at Γ or on a 2×2×2 mesh, which is too narrow for a response to a field.", "HSE06's highest filled and lowest empty levels at Γ may be a defect's.", "HSE06's shift is how much further apart it puts the six levels on each side of the gap, on average, than r²SCAN does.", "Tauc's line is fitted to the cells' mean r²SCAN spectrum of independent electrons, raised by HSE06's shift, where α is 100,000 to 400,000 cm⁻¹.", "The cells that have a spectrum have a mean density of 5.622 g/cm³.", "These cells' mean spectrum absorbs at the index's wavelength (α is about 20,000 cm⁻¹, before any cap), so that figure is the real part.", "The index depends on the place and the shape of its cut. With a linear ramp from 0.2 eV below the cut to 0.2 eV above it, in place of the cap, it would be 4.590."]}, "run_times": ["melt and quench on a learned NEP in LAMMPS, and an anneal on PET-MAD-S 1.6, of which only 4 hot melts are used here, 6 runs (100 atoms): 1,018 to 1,626 s each on 4 vCPUs (AMD EPYC).", "r²SCAN+rVV10 dynamics in the DFT code, for one of a quench's four stages, 16 runs (100 atoms): 193 to 262 s each on one H100.", "r²SCAN+rVV10 relaxation, 4 runs (100 atoms): 100 to 255 s each on 8 vCPUs (AMD EPYC).", "r²SCAN optical spectrum and HSE06 levels in the DFT code, 4 runs (100 atoms): 182 to 402 s each on 16 vCPUs (AMD EPYC, Intel Xeon).", "r²SCAN+rVV10 elastic constants in the DFT code, with the ions' moves proposed by the learned potential PET-MAD-S 1.6, 4 runs (100 atoms): 241 to 438 s each on 16 vCPUs (AMD EPYC).", "r²SCAN response to a field in the DFT code, 2 runs (100 atoms): 28 to 41 s each on one H100.", "r²SCAN+rVV10 force constants in the DFT code, along moves proposed by the learned potential PET-MAD-S 1.6, 2 runs (100 atoms): 187 to 298 s each on 16 vCPUs (Intel Xeon)."]}